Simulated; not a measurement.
{"formula": "MoCrNiRh", "space_group": "Pmmm", "property": "optical response and colour of a metal", "method": {"name": "r²SCAN", "program": "dft", "known_error": "In our tests on 21 metals, its reflectance near 633 nm missed the measured one by 4 percentage points in the median, but by 19 to 28 in copper, TiN and AuAl₂, and in an earlier test by 38 in VN."}, "notes": ["The spectrum is that of independent particles, without local fields or spin–orbit coupling. The free electrons' damping isn't calculated, but taken as 0.1 eV. The transitions between bands are smeared by 0.1 eV, and their lifetimes, which would smooth peaks and dips, are left out.", "A reflectance is a flat surface's at normal incidence, and the colour is that of its mirror reflection in daylight. They and ε are means over polarisations. The film is free-standing and has that mean ε, and the sunlight is AM1.5G. The sphere is far smaller than the wavelength, and a value for a range is a mean over photon energy.", "These are the figures of the magnetic order that is given, and can change much with that order. The plasma energy and colour can be far off if the moments are false.", "The lowest plasmon is taken as the first energy at which ε₁ rises through zero with an ε₂ under 2, or under 5 if that zero is sharp. The strongest peak of energy loss can lie far higher. Over 8 eV ε₁ often grazes zero, so the plasmon can be many eV wide, and another zero could have counted. Its energy hasn't been tested against measurement.", "The remaining notes are on the crystal's structure and ground state.", "r²SCAN puts the magnetic metals Cr, Fe and Co too low in energy beside many of their compounds, so one that has been made can seem unstable, most of all where that element is among its competing phases.", "r²SCAN can give a metal moments that are too large, or that the real one lacks, and can choose the wrong order."], "structure": {"cell": {"a": 3.694, "b": 3.697, "c": 3.821}, "sites": [["Mo", "1a", 0, 0, 0], ["Cr", "1f", 0.5, 0.5, 0], ["Ni", "1d", 0.5, 0, 0.5], ["Rh", "1g", 0, 0.5, 0.5]], "relaxed_in": "r²SCAN", "starting_structure": "a calculated one from the Alexandria database"}, "values": {"unscreened_plasma_energy_of_free_electrons_eV": 5.19, "least_unscreened_plasma_energy_over_polarisations_eV": 4.72, "polarisation_of_plasmon_and_onset": "along c", "lowest_plasmon_eV": 9.43, "interband_onset_eV": null, "reflectance_percent": {"450 nm": 67, "550 nm": 66, "633 nm": 65, "650 nm": 65}, "permittivity_at_633_nm": {"ε1": 1.6, "ε2": 46}, "interband_ε2": {"0.5 eV": 52, "0.75 eV": 50, "1 eV": 46, "1.25 eV": 46, "1.5 eV": 49, "2 eV": 45, "3 eV": 28, "5 eV": 8.2}, "colour_CIELAB": {"L*": 85, "a*": 0, "b*": -1, "C*": 1}, "sunlight_absorbed_by_an_opaque_piece_percent": 34, "daylight_through_a_10_nm_film_percent": 9, "width_of_hyperbolic_range_eV": 0.0, "absorption_of_a_small_sphere_in_water_um2_per_um3": {"400 to 700 nm": 7.1, "700 to 1350 nm": 2.8}, "mean_interband_ε2_from_800_to_2500_nm": 48}, "ground_state": {"method": "r²SCAN", "program": "dft", "energy_above_hull_meV_per_atom": 97, "magnetic_order": "ferrimagnetic"}, "notes_on_the_results": {"notes": ["The free electrons' plasma energy is 5.19 eV (4.7 along a, 5.1 along b and 5.7 along c). The plasmon is given for light polarised along c, where the crystal conducts best. That polarisation's ε₁ first rises through zero at 1.18 eV, but with an ε₂ of 36 that is too damped to count as a plasmon. The lowest zero that is sharp, or has little loss, is the plasmon at 9.43 eV.", "For light polarised along c, the ε₂ of the transitions between bands is already over 1 at 0.3 eV, the lowest energy that is looked at, so no onset is given. A clear window, in which it stays under 1 just above the plasmon, is looked for only where the plasmon lies under 5 eV.", "At 633 nm, depending on the polarisation, it reflects 68% along a, 67% along b and 62% along c, a contrast of 5 points by the unrounded values.", "The absorption of a small sphere of it in water has no strong, clear peak between 0.5 and 5 eV, but rises to 51 μm² per μm³ by 5 eV. The sphere's plasmon needs ε₁ near −3.5 and a small ε₂.", "From 0.60 eV to 1.18 eV, ε₁ is negative for one polarisation and positive for another, and that is the widest of several such stretches. But to count as hyperbolic it has to be larger in size than ε₂ in both, and no such range is 0.05 eV wide. Within that stretch it comes nearest at 0.96 eV, where ε is 15 + 53i along a, 18 + 54i along b and −15 + 43i along c."]}, "run_times": {"this_property": ["r²SCAN single point with independent-particle optics (4 atoms, 4,056 k-points, 2,028-point k-mesh for the optics, 72 bands, k·p interpolation between the k-points, spin-polarised): 63 s on 16 vCPUs (AMD EPYC)."]}}